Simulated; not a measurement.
{"formula": "Sr3Ni6As2P4", "space_group": "Immm", "property": "relaxed structure and formation energy", "method": {"name": "r²SCAN", "program": "dft", "known_error": "On compounds other than oxides and halides in our tests, it missed measured formation enthalpies by 0.06 eV per atom and volumes by 1.6% on average. Its competing phases and elements may have used any of our builds. Put on one zero, their energies agreed within 0.13 meV per atom in nine of ten, but about one magnetic run in fifty ended in another state."}, "notes": ["A learned potential took the relaxation's first steps, and DFT finished it. No distortion of lower symmetry was looked for, except any that an order of spins or orbitals brings, so the crystal may be unstable against one.", "The hull is built from a list of measured and predicted phases of these elements, in the same method. Most of those were relaxed by a learned potential and then loosely by DFT, which in a few left the potential's cell as it was.", "In our tests the cohesive energies of 22 transition metals missed by 0.4 eV per atom on average, and a compound carries its elements' errors in proportion.", "The states at the Fermi level are averaged over about 0.1 eV.", "A label such as Sr1 counts that element's sites, in the structure's order.", "Our list of phases has no other structure of this formula, so none was compared."], "values": {"formation_energy_eV_per_atom": -0.827, "energy_above_hull_meV_per_atom": 50, "cohesive_energy_eV_per_atom": 4.33, "band_gap_eV": 0.0, "states_at_fermi_level_per_eV_per_atom": 0.6, "unenhanced_sommerfeld_coefficient_mJ_per_K2_per_mol_of_atoms": 1.42, "density_g_per_cm3": 5.69, "volume_Å3_per_atom": 17.3, "magnetic_order": "none", "dimensions_of_bonding": 3, "is_polar": false, "nearest_neighbours_Å": {"Ni–P": 2.2, "Ni–As": 2.33, "Sr–P": 3.23}, "neighbours": {"Sr1": "8 P at 3.25 Å [SrP₈ cube]", "Sr2": "4 P at 3.23 Å and 4 As at 3.26 Å [SrP₄As₄ cube; 2 more P at 3.86 Å]", "Ni1": "2 P at 2.20 Å, 2 As at 2.33 Å and 4 Ni at 2.85 Å [NiP₂As₂ tetrahedron, angles 104 to 124°]", "Ni2": "3 P (1 at 2.22 and 2 at 2.23 Å), 1 As at 2.40 Å and 4 Ni (2 at 2.67 and 2 at 2.85 Å) [NiP₃As tetrahedron, angles 101 to 124°]", "As": "4 Ni (2 at 2.33 and 2 at 2.40 Å) and 4 Sr at 3.26 Å", "P": "4 Ni (1 at 2.20, 1 at 2.22 and 2 at 2.23 Å) and 4 Sr (2 at 3.23 and 2 at 3.25 Å)"}, "shortest_distances_of_other_pairs_Å": {"Sr–Ni": 3.29, "Sr–Sr": 3.86}, "lowest_mixture_of_other_formulas": [{"formula": "SrNi9P5", "space_group": "P6_3/mmc", "share_of_atoms": 0.64, "formation_energy_eV_per_atom": -0.701, "structure_is_from": "the Materials Project"}, {"formula": "SrAs", "space_group": "P-62m", "share_of_atoms": 0.267, "formation_energy_eV_per_atom": -1.291, "structure_is_from": "the Materials Project"}, {"formula": "SrNi2P4", "space_group": "Fddd", "share_of_atoms": 0.056, "formation_energy_eV_per_atom": -0.732, "structure_is_from": "the Materials Project"}, {"formula": "Sr3P4", "space_group": "Fdd2", "share_of_atoms": 0.037, "formation_energy_eV_per_atom": -1.147, "structure_is_from": "the Materials Project"}], "energy_above_that_mixture_meV_per_atom": 50}, "structure": {"cell": {"a": 3.939, "b": 11.121, "c": 11.849}, "sites": [["Sr", "2a", 0, 0, 0], ["Sr", "4i", 0, 0, 0.326], ["Ni", "4h", 0, 0.2544, 0.5], ["Ni", "8l", 0, 0.2474, 0.1739], ["As", "4g", 0, 0.3574, 0], ["P", "8l", 0, 0.3469, 0.3359]], "relaxed_in": "r²SCAN", "before_relaxation": {"source": "a calculated one, made by putting other elements into a structure from the Materials Project or the Crystallography Open Database and relaxing it with the learned potential PET-OMat", "space_group": "Immm", "cell": {"a": 3.985, "b": 10.842, "c": 11.99}, "sites": [["Sr", "2a", 0, 0, 0], ["Sr", "4i", 0, 0, 0.322], ["Ni", "4h", 0, 0.2504, 0.5], ["Ni", "8l", 0, 0.2493, 0.1732], ["As", "4g", 0, 0.3662, 0], ["P", "8l", 0, 0.3478, 0.3371]]}}, "notes_on_the_results": {"notes": ["Through its 8 P, Sr1 shares faces with 4 Sr, edges with 4 Sr and 8 Ni, and corners with 16 Ni. Through its 4 As and 4 P, Sr2 shares faces with 4 Sr, edges with 4 Sr and 8 Ni, and corners with 16 Ni. Through its 2 As and 2 P, Ni1 shares edges with 4 Sr and 4 Ni, and corners with 8 Sr and 4 Ni (Ni–P/As–Ni 115 to 122°). Through its 1 As and 3 P, Ni2 shares edges with 4 Sr and 4 Ni, and corners with 8 Sr and 4 Ni (Ni–P/As–Ni 119 to 124°).", "The formation energy is relative to fcc Sr (ferromagnetic in r²SCAN, unlike the real metal; the moments lower that metal by about 8 meV per Sr atom), ferromagnetic fcc Ni, black As (not its usual form) and black P (measured enthalpies usually start from red P or else from white P, which lies higher).", "No lower state came from starting with parallel or opposed spins."]}, "run_times": {"relaxation_and_ground_state": ["The learned potential PET-OMat, first guess at the structure, which DFT may not use (15 atoms): 7 s on 4 vCPUs (Intel Xeon).", "r²SCAN single point, 10 runs (15 atoms): from 12 s (192 k-points, light settings) to 84 s (135 k-points, spin-polarised, light settings) on 4 vCPUs, summing to 5.0 min.", "r²SCAN single point, 2 runs (spin-polarised, light settings): 6 s (15 atoms, 135 k-points) and 22 s (30 atoms, 80 k-points) on 16 vCPUs (Intel Xeon 6975P-C).", "r²SCAN single point (30 atoms, 96 k-points, spin-polarised, light settings): 3 s on one H100 GPU.", "r²SCAN relaxation (15 atoms, 160 k-points, 6 steps): 62 s on 4 vCPUs (Intel Xeon Platinum 8488C).", "r²SCAN single point with band energies (15 atoms, 160 k-points, bands at 135 k-points): 36 s on 4 vCPUs (Intel Xeon 6975P-C).", "Together these used 34 vCPU-minutes and 3 s of an H100."]}}